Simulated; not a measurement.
{"formula": "Y4InSnN", "space_group": "Cmcm", "property": "electric field gradients and quadrupole couplings", "method": {"name": "r²SCAN", "program": "dft", "known_error": "In our tests on 74 crystals, 83 quadrupole couplings of various elements lay typically 10% from the measured ones, and within 25% four times in five, though small ones can be far off."}, "notes": ["The gradients are for atoms at rest. Vzz is the tensor's principal value of largest size. A coupling is the size of eQVzz/h, for the isotope's tabulated quadrupole moment Q (Stone, IAEA, INDC(NDS)-0833, 2021). A site's number counts its element's sites in the structure's order.", "Spin–orbit coupling is left out, which can move the gradients at and beside In and Sn. In our tests it moved some heavy elements' by next to nothing, and Bi's in Bi₂Se₃ by over half."], "caution": "Some of these results are doubtful; see the notes after them.", "structure": {"cell": {"a": 6.639, "b": 16.077, "c": 6.638}, "sites": [["Y", "4c", 0, 0.0875, 0.25], ["Y", "4c", 0, 0.4107, 0.25], ["Y", "8d", 0.25, 0.25, 0], ["In", "4c", 0, 0.8896, 0.25], ["Sn", "4c", 0, 0.6092, 0.25], ["N", "4c", 0, 0.2514, 0.25]], "relaxed_in": "r²SCAN", "starting_structure": "a calculated one from the Alexandria database"}, "values": {"sites": {"Y1": {"Vzz_1e21_V_per_m2": -4.39, "asymmetry": 0.55}, "Y2": {"Vzz_1e21_V_per_m2": -4.95, "asymmetry": 0.51}, "Y3": {"Vzz_1e21_V_per_m2": -16.7, "asymmetry": 0.26}, "In": {"Vzz_1e21_V_per_m2": -3.25, "asymmetry": 0.0, "Vzz_axis": "along b (towards a neighbouring Y)", "isotope": "115In", "quadrupole_coupling_size_MHz": 60.6, "highest_NQR_line_MHz": 10.1}, "Sn": {"Vzz_1e21_V_per_m2": -5.42, "asymmetry": 0.0}, "N": {"Vzz_1e21_V_per_m2": 3.38, "asymmetry": 0.01, "isotope": "14N", "quadrupole_coupling_size_MHz": 1.67, "highest_NQR_line_MHz": 1.25}}}, "ground_state": {"method": "r²SCAN", "program": "dft", "energy_above_hull_meV_per_atom": 42, "magnetic_order": "none"}, "notes_on_the_results": {"notes": ["By Löwdin's projections, In's p orbital along the axis of Vzz holds 0.98 electrons, and the two across it 0.93 each on average. These counts move charge from anions to cations, so they compare only between sites with like neighbours, and to about 0.03 electron. In our tests an imbalance of under 0.2 electron followed the gradient poorly.", "At Y1, Y2, Y3, Sn and N, a coarser mesh of k-points may change the gradient by up to a quarter, or by 0.04 × 10²¹ V/m² where it is small.", "The remaining notes are on the crystal's structure and ground state.", "The ground state's bands, in r²SCAN, touch or overlap only slightly, and that functional can close a real gap."]}, "run_times": {"this_property": ["r²SCAN single point with electric field gradients, 2 runs (14 atoms): 11 s (256 k-points) and 25 s (512 k-points) on 16 vCPUs.", "r²SCAN single point (14 atoms, 256 k-points): 14 s on 16 vCPUs (Intel Xeon).", "Together these used 13 vCPU-minutes."]}}